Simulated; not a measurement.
{"property": "capture of carriers at a defect's level", "host": "Hf₀.₅Zr₀.₅O₂ in hafnia's polar orthorhombic form, with Hf and Zr in alternate (001) planes", "formula": "HfZrO4", "space_group": "Pc", "defect": "Al on a site of Hf next to Sr on a site of Hf", "symbol": "Al_Hf–Sr_Hf", "level": "(-2/-3)", "series": ["Capture at the levels of Al_Hf–Sr_Hf in Hf₀.₅Zr₀.₅O₂ in hafnia's polar orthorhombic form, with Hf and Zr in alternate (001) planes", "Capture at the (-2/-3) level of Al_Hf in Hf₀.₅Zr₀.₅O₂ in hafnia's polar orthorhombic form, with Hf and Zr in alternate (001) planes, alone and with a neighbouring defect", "Capture at the (-2/-3) level of Sr_Hf in Hf₀.₅Zr₀.₅O₂ in hafnia's polar orthorhombic form, with Hf and Zr in alternate (001) planes, alone and with a neighbouring defect"], "method": "Every value is calculated by DFT, and not measured, in our plane-wave PAW DFT code. Each is under its method's name: the screened hybrid HSE06; DD-r²SCAN, which is r²SCAN with a share of 1/ε∞ = 0.205 of unscreened exact exchange; the middle-range hybrid HISS; or plain r²SCAN, whose gap is too narrow. The cell has 144 sites, on r²SCAN's lattice, with one mean-value k-point and smooth cutoffs centred on 510 eV (HSE06 and HISS) and 540 eV (DD-r²SCAN and r²SCAN). Each charge's start came from a search of many sites, shapes and spins in r²SCAN and HSE06, on an earlier build. HSE06 relaxed those starts. To find two states that a downhill path joins, one charge's structure is then given the other charge and relaxed. Each method relaxed both states at those spins, and followed each along the line through the minima, with closed shells kept unpolarised. Lower electronic states were searched for at both minima's structures, and not at the other points. The points take a looser SCF tolerance than the default, which moved a test's energy by under 0.2 meV. Where the carrier leaves its orbital on the defect, the difference of the two curves is extended as a straight line. Levels have Kumagai and Oba's correction (Phys. Rev. B 89, 195205), and count from that method's own band edges. The ions beyond the cell are added, as a second vibration that a point charge displaces, to the relaxation energies, Huang–Rhys factors, light, barriers and cross-sections. Cross-sections follow Alkauskas, Yan and Van de Walle (Phys. Rev. B 90, 075202), on each method's anharmonic curves. All take HSE06's electron–phonon coupling with the bands within 26 meV of the edge, uncorrected for the cell's charge, and a point charge's Sommerfeld factor at HSE06's harmonic mean mass. That analysis is by our own code. There is no spin–orbit coupling, dispersion term, vibrational entropy or narrowing of the gap by vibrations.", "lab_check": {"result": "This kind missed most of the marks that were set before it was compared with measurements. Only its levels passed. The figures are HSE06's, mostly for Si, Ge and GaN, and no gate oxide or silicon nitride was checked.", "levels": "Passed in HSE06 and DD-r²SCAN, and missed in the other two. 55 of 57 were found, and missed by 0.13 eV on average (10% of the gap), and by up to 0.67. DD-r²SCAN's missed by 0.13, HISS's by 0.18 and r²SCAN's by 0.28. Differences within a host missed by 0.14 eV, which is 90% of their mean size, though those over 0.2 eV had the right sign in 93% of pairs. The only three in oxides (Ga₂O₃ and ZnO) were all about 0.4 eV too shallow (34 to 71% of their depth). HSE06's gaps of GaN and AlN are 8% too narrow, and the other hybrids' 5 to 16% too wide. Oxides' gaps may be further off.", "relaxation_energies": "Missed. 20 were too large by 0.17 eV on average (53% of the measured mean), as an offset and not a factor, and the other hybrids' were larger still. In GaN about 0.07 eV of that comes from how the measured ones are defined. Changes within a host were good to 28%, and those over 0.1 eV had the right sign in 96% of pairs. Ten phonon energies were 37% too low, largely as they leave out the ions beyond the cell.", "light": "Missed. All 16 energies were too low, by 0.45 eV on average (17%; DD-r²SCAN's missed by 12% and HISS's by 11%) and by up to 1.3 in ZnO, though changes over 0.2 eV within a host all had the right sign. Ten widths in GaN were within 11% on average, but their order was unreliable.", "cross_sections": "Missed badly. 30 of 44 got a value. The 16 that release under three times their relaxation energy were off by a median factor of 10, and by up to 10⁵. The other 14 were off by a median factor of about 6,000, and by up to 10¹⁰ or more, nearly all too low, as were all 7 at attractive centres.", "barriers": "Missed. The cross-sections' own had a value for only 11, which missed by 0.02 eV on average, or as much as their size. Of the 16 classical barriers on the curves, 8 were under 0.1 eV, and the rest were 0.12 to 2.3 eV. So a high barrier or a small cross-section here doesn't show that the real capture is slow."}, "known_error": "A random sample, of 69 levels of 25 defects, was repeated in HSE06 in a cell about twice as large, at one k-point. In gaps over 2 eV the levels moved by 0.3% of the gap on average, the relaxation energies by 1.5% of their mean and the barriers by 5% of theirs. In narrower gaps those were 1.3%, 7% and 27%, the last mostly in a few cases. Cross-sections typically moved under twofold, but at worst by over 10⁵ (in Ge). By the later, fuller set of those repeats, about one in nine distances between the minima, and one in seven Huang–Rhys factors, moved by 10% or more. Searching 26 crossings in all coordinates changed their barriers by about 20% of their mean, and lowered 5 by over 0.1 eV. In a small cell, VASP's HSE06 repeated 172 sums of the two relaxation energies to 0.3% of their mean in the wider gaps, and to 0.5% in the narrower. In one more it ended in another electronic state, and was 55% higher. A barrier that rests on an extended curve is rough. Searching 61 defects again, with three times the random moves, found a lower state at 7 of their 183 stable charges (4%).", "definitions": "Q is the mass-weighted distance along the straight line from the higher charge's minimum (x = 0) to the lower's (x = 1). A charge's relaxation energy is its energy at the other's structure above its own minimum. Its phonon energy is from the cell's curvature along Q about that minimum, and its Huang–Rhys factor counts the phonons in its relaxation. A barrier on the curves is the least classical energy at which the two states meet, with the carrier at its band's edge. Tunnelling or a crossing off the line can make a real activation energy far lower, and a repulsive centre's field adds to it. Marcus's is (released − λ)²/4λ, for the mean relaxation energy λ, where the two are within twofold. A capture is inverted if it releases more than the final charge's relaxation energy. Light's energies are vertical ones, between the level and that band's edge. They're given where they lie in the gap and both charges keep the carrier on the defect, and don't show that it glows. A width is at half height, for a Gaussian. It takes one vibration along the line for all those in the cell, and so is narrower than they would give wherever soft and stiff ones both take part. A cross-section is for direct capture by many phonons alone, into one final structure, and is the coefficient over √(3kT/m), with the density-of-states mass. It leaves out capture through excited or hydrogen-like states, other vibrations, Auger capture and light, so a real one can be far larger. The carrier is taken to be in its band, though many oxides trap holes by themselves. A host's atom between the sites, with an empty site beside it, has sometimes just swung aside by about 1 Å, with its bonds whole. A small v is a vacancy.", "notes_with_values_in_HSE06_unless_they_name_another_method": ["In this host HSE06 traps a hole with no defect, about 0.35 eV from its band's edge. So a defect binds one only by as much as its level is deeper than that.", "Some of these results are doubtful; see the notes after them."], "band_gap_eV": {"HSE06": 5.62, "DD-r²SCAN": 6.33, "HISS": 6.49, "r²SCAN": 4.47}, "level_above_valence_band_eV": {"HSE06": 1.56, "DD-r²SCAN": 1.93, "HISS": 2.04, "r²SCAN": 0.89}, "distance_between_the_minima_u½Å": {"HSE06": 2.85, "DD-r²SCAN": 2.86, "HISS": 2.86, "r²SCAN": 2.7}, "longest_move_of_an_atom_Å": {"HSE06": 0.23, "DD-r²SCAN": 0.23, "HISS": 0.24, "r²SCAN": 0.21}, "part_of_each_relaxation_energy_from_ions_beyond_the_cell_eV": 0.29, "states": [{"charge": -2, "net_spin_μB": 1, "structure_in_HSE06": "One Sr lies on a 7-fold site of Hf, with 8 O at 2.34 to 2.98 Å. One Al lies 0.44 Å from a 7-fold site of Hf, with 5 O at 1.82 to 2.37 Å. Those two atoms are 3.45 Å apart.", "relaxation_is_a_rough_one_from_an_extended_curve_in": "r²SCAN", "relaxation_energy_eV": {"HSE06": 1.29, "DD-r²SCAN": 1.37, "HISS": 1.55, "r²SCAN": 0.93}, "phonon_energy_meV": {"HSE06": 37, "DD-r²SCAN": 38, "HISS": 40, "r²SCAN": 34}, "Huang_Rhys_factor": {"HSE06": 30.0, "DD-r²SCAN": 32.0, "HISS": 35.0, "r²SCAN": 23.0}}, {"charge": -3, "net_spin_μB": 0, "structure_in_HSE06": "One Sr lies on a 7-fold site of Hf, with 8 O at 2.33 to 3.04 Å. One Al lies 0.40 Å from a 7-fold site of Hf, with 5 O at 1.82 to 2.19 Å. Those two atoms are 3.42 Å apart.", "relaxation_energy_eV": {"HSE06": 1.77, "DD-r²SCAN": 1.82, "HISS": 1.95, "r²SCAN": 1.53}, "phonon_energy_meV": {"HSE06": 38, "DD-r²SCAN": 38, "HISS": 39, "r²SCAN": 37}, "Huang_Rhys_factor": {"HSE06": 43.0, "DD-r²SCAN": 44.0, "HISS": 46.0, "r²SCAN": 37.0}}], "electron_capture": {"reaction": "Al_Hf–Sr_Hf(-2) + e⁻ → Al_Hf–Sr_Hf(-3)", "centre": "repulsive", "energy_released_eV": {"HSE06": 4.06, "DD-r²SCAN": 4.4, "HISS": 4.45, "r²SCAN": 3.58}, "Marcus's_barrier_eV": {"HSE06": 1.04, "DD-r²SCAN": 1.23, "HISS": 1.05, "r²SCAN": 1.12}, "emitted_light_eV": {"HSE06": 2.28, "DD-r²SCAN": 2.58, "HISS": 2.5, "r²SCAN": 2.05}, "its_width_at_0_K_eV": {"HSE06": 0.71, "DD-r²SCAN": 0.72, "HISS": 0.75, "r²SCAN": 0.67}, "absorbed_light_that_frees_the_carrier_eV": {"HSE06": 5.35, "DD-r²SCAN": 5.77, "HISS": 6.0}, "direct_multiphonon_cross_section_at_300_K_cm²": {"HSE06": "under 1e-24", "DD-r²SCAN": "under 1e-24", "HISS": "under 1e-24", "r²SCAN": 1.7e-24}, "in_HSE06": {"coupling_eV_per_u½Å": 0.015, "coupling_taken_at": "Al_Hf–Sr_Hf(-3)", "Sommerfeld_factor_at_300_K": 0.0004}}, "hole_capture": {"reaction": "Al_Hf–Sr_Hf(-3) + h⁺ → Al_Hf–Sr_Hf(-2)", "centre": "attractive", "energy_released_eV": {"HSE06": 1.56, "DD-r²SCAN": 1.93, "HISS": 2.04, "r²SCAN": 0.89}, "barrier_rests_on_an_extended_curve_in": "HSE06, DD-r²SCAN, HISS and r²SCAN", "barrier_on_the_curves_eV": {"HSE06": 0.03, "HISS": 0.06, "r²SCAN": 0.0}, "Marcus's_barrier_eV": {"HSE06": 0.0, "DD-r²SCAN": 0.02, "HISS": 0.01, "r²SCAN": 0.02}, "emitted_light_eV": {"HSE06": 0.27, "DD-r²SCAN": 0.56, "HISS": 0.5}, "absorbed_light_that_frees_the_carrier_eV": {"HSE06": 3.34, "DD-r²SCAN": 3.75, "HISS": 3.99, "r²SCAN": 2.41}, "doubts_on_the_cross_section": "A value over 1.7e-14 cm² passes what s-wave scattering allows at 300 K, so it only shows that the capture is very fast.", "direct_multiphonon_cross_section_at_300_K_cm²": {"HSE06": 7.6e-13, "DD-r²SCAN": 1.3e-13, "HISS": 3e-13, "r²SCAN": 1.3e-12}, "its_range_among_the_hybrids_in_decades": 0.8, "in_HSE06": {"coupling_eV_per_u½Å": 0.041, "coupling_taken_at": "Al_Hf–Sr_Hf(-2)", "Sommerfeld_factor_at_300_K": 27.0, "coefficient_at_300_K_cm³_per_s": 5.6e-06, "cross_section_cm²": {"150 K": 1.4e-12, "450 K": 5.4e-13}, "its_activation_energy_near_300_K_eV": -0.02}}, "agreement_between_methods": {"the_level_lies": {"in the gap's lower half": "HSE06, DD-r²SCAN, HISS and r²SCAN"}, "the_lower_barrier_on_the_curves_is": {"the hole's": "HSE06, DD-r²SCAN, HISS and r²SCAN"}, "the_electron's_capture_is": {"inverted": "HSE06, DD-r²SCAN, HISS and r²SCAN"}, "the_hole's_capture_is": {"inverted": "HSE06, DD-r²SCAN and HISS", "not inverted": "r²SCAN"}, "range_of_λ_among_the_hybrids_as_percent_of_its_mean": 13}, "atoms_in_HSE06": {"orbital_that_takes_the_carrier": "By Löwdin's projections at x = 0.5 and one k-point, which can make like atoms differ, it has 42% on O3 (mostly p) and 38% on O13 (mostly p), and 3% on the half of the atoms that is furthest from the defect.", "bonds_and_near_distances_that_change_most_Å_from_-2_to_-3": ["O3–O13 2.08 → 2.49", "O16–Zr1 2.228 → 2.406", "O7–Al1 2.367 → 2.189", "Zr1–O3 2.130 → 1.985", "O3–Sr1 2.491 → 2.361", "Zr2–O13 2.126 → 2.006", "O14–Zr1 2.049 → 2.119"], "columns": "atom | place at x = 0, in Å from the defect's middle | move to x = 1, in Å | moments at x = 0 and 1, in μB | Bader charges likewise", "nearest_atoms": ["Sr1 | 1.30 -1.11 -0.16 | 0.03 -0.06 0.00 | 0.02 0.00 | 1.60 1.59", "Al1 | -1.30 1.11 0.16 | 0.12 0.00 -0.01 | 0.01 0.00 | 2.58 2.58", "O1 | -0.61 0.30 1.63 | 0.00 -0.01 0.04 | 0.00 0.00 | -1.50 -1.50", "O2 | -2.03 -0.29 -0.76 | -0.03 0.01 0.01 | 0.01 0.00 | -1.51 -1.50", "O3 | 0.21 1.00 -0.89 | 0.04 -0.23 -0.04 | 0.48 0.00 | -1.18 -1.48", "O4 | -2.49 2.25 1.01 | 0.01 -0.02 -0.01 | 0.00 0.00 | -1.50 -1.49", "O5 | -0.06 -2.44 1.20 | 0.00 -0.02 0.01 | 0.00 0.00 | -1.37 -1.37", "O6 | 3.33 -0.22 -0.99 | 0.01 -0.01 0.00 | 0.00 0.00 | -1.37 -1.36", "O7 | 0.07 2.77 1.14 | -0.03 -0.08 -0.10 | 0.00 0.00 | -1.40 -1.43", "O8 | 2.06 -0.26 1.96 | 0.00 -0.02 0.01 | 0.00 0.00 | -1.35 -1.35", "O9 | -0.25 -2.43 -1.51 | -0.01 -0.03 0.01 | 0.00 0.00 | -1.38 -1.38", "O10 | 2.63 -2.80 -1.51 | 0.01 -0.02 -0.01 | 0.00 0.00 | -1.39 -1.39", "O11 | 2.75 -2.73 1.17 | 0.02 -0.03 0.01 | 0.00 0.00 | -1.37 -1.38", "O12 | -2.81 2.46 -1.51 | 0.00 0.02 -0.02 | 0.00 0.00 | -1.37 -1.36", "O13 | 0.05 2.97 -1.53 | 0.05 0.18 -0.10 | 0.43 0.00 | -1.09 -1.34", "O14 | 1.96 -0.30 -3.39 | 0.01 0.01 -0.02 | 0.00 0.00 | -1.38 -1.39", "Zr1 | 1.11 1.45 -2.77 | -0.09 -0.02 0.13 | 0.00 0.00 | 2.72 2.71", "Zr2 | -1.55 3.73 -2.70 | 0.05 0.00 0.01 | 0.02 0.00 | 2.74 2.72", "O15 | 0.62 5.45 -0.82 | 0.04 0.10 0.06 | 0.03 0.00 | -1.37 -1.38", "O16 | 2.72 2.37 -4.00 | 0.02 0.03 0.00 | 0.00 0.00 | -1.39 -1.39"]}, "curves_in_HSE06": {"columns": "x | Q in u½Å | the cell's energy in eV above its own minimum, of Al_Hf–Sr_Hf(-2) | of Al_Hf–Sr_Hf(-3). Brackets mark a point that the curve leaves out, as one charge's electrons are changing their state there or before it, and a dash one that wasn't obtained.", "points": ["-1.19 | -3.40 | 2.617 | (7.459)", "-0.91 | -2.60 | 1.430 | (5.921)", "-0.63 | -1.79 | 0.629 | 4.228", "-0.34 | -0.96 | 0.166 | 2.755", "0.00 | 0.00 | 0.000 | 1.487", "0.25 | 0.71 | 0.080 | 0.816", "0.50 | 1.43 | 0.300 | 0.355", "0.75 | 2.14 | 0.627 | 0.087", "1.00 | 2.85 | 1.006 | 0.000", "1.32 | 3.75 | (1.375) | 0.134", "1.67 | 4.76 | – | 0.592", "2.04 | 5.81 | – | 1.392", "2.43 | 6.94 | – | 2.590"]}, "host_crystal": {"primitive_cell_Å": ["0.0000 5.0511 0.0000", "-0.0077 0.0000 5.0781", "5.2654 0.0000 -0.0080"], "supercell_matrix": [[-2, 1, -1], [1, -2, -1], [-1, -2, 1]], "nearest_image_Å": 12.5, "means_over_directions_in_r²SCAN": {"optical_permittivity": 4.88, "static_permittivity": 23.6, "mean_longitudinal_optical_phonon_meV": 83}, "masses_of_one_band_and_valley_in_HSE06": {"electron": {"density_of_states": 1.8, "harmonic_mean": 1.8}, "hole": {"density_of_states": 2.5, "harmonic_mean": 1.7}}}, "notes_on_the_results": {"notes_with_values_in_HSE06_unless_they_name_another_method": ["Al_Hf–Sr_Hf(-2) is never the lowest charge (a negative U), by at least 0.32 eV: -1 and -3 are equal at 1.88 eV from the valence band's edge."]}, "run_times": ["HSE06 relaxation and search for lower electronic states in our DFT code, 3 runs (144 atoms): 31 to 38 s each on one H100.", "HSE06 in our DFT code: both charges' relaxations, the points of both curves, and the searches for lower electronic states (144 atoms): 218 s on one H100.", "HSE06 relaxation of the perfect supercell, and band edges in the primitive cell, in our DFT code (144 atoms): 24 s on one H200.", "HSE06 electron–phonon couplings with the band edges in our DFT code (144 atoms): 156 s on one H100.", "DD-r²SCAN in our DFT code: both charges' relaxations, the points of both curves, and the searches for lower electronic states (144 atoms): 273 s on one H100.", "DD-r²SCAN relaxation of the perfect supercell, and band edges in the primitive cell, in our DFT code (144 atoms): 24 s on one H200.", "HISS in our DFT code: both charges' relaxations, the points of both curves, and the searches for lower electronic states (144 atoms): 291 s on one H100.", "HISS relaxation of the perfect supercell, and band edges in the primitive cell, in our DFT code (144 atoms): 34 s on one H200.", "r²SCAN in our DFT code: both charges' relaxations, the points of both curves, and the searches for lower electronic states (144 atoms): 773 s on 32 vCPUs (Intel Xeon 6975P-C).", "r²SCAN relaxation of the perfect supercell, and band edges in the primitive cell, in our DFT code (144 atoms): 17 s on 32 vCPUs (AMD EPYC)."]}